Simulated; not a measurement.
{"film": "amorphous In–Ga–Zn oxide (In:Ga:Zn = 5:1:3)", "defect": "one added F", "series": "Added F atoms in amorphous In–Ga–Zn oxide (In:Ga:Zn = 5:1:3), from site to site", "method": "Plane-wave PAW DFT in our DFT code, at the one k-point (¼, ¼, ¼) and at the film's own fixed lattice. r²SCAN found the structures, with the middle of a smooth cutoff at 330 eV in the searches and then at 540 eV. HSE06, DD-PBE0 and HISS are single points at those structures, at 510 eV. DD-PBE0 has 1/ε∞ = 0.255 of exact exchange, by the film's calculated ε∞, and HISS is a double range-separated hybrid. An even number of electrons was relaxed without spin, and then tested for a lower magnetic state in r²SCAN, but not in the hybrids. \"HSE06, relaxed\" is no single point, but has each structure converged again in HSE06. At each charge DFT relaxed starting structures about the site. Where a first round of those gave a form of the wanted sort, with an even number of electrons, a learned potential proposed more. The lowest form of that sort was taken, which needn't be the lowest in the cell. Where hops were searched, it then settled, step by step, into any lower minimum that it reaches with its charge kept, either over less than 0.2 eV or, if that minimum is no hop away, by a way no higher than its lowest hop. The film wasn't annealed about it. Only the ion F⁻ was searched, between the film's atoms or in the place of an O that it pushes out. The first starts lay within about 3.5 Å of the chosen O, and were followed wherever they relaxed to. A formation energy has the Fermi level at the same method's conduction edge, counts F from ½F₂ at rest, and has Kumagai and Oba's correction for a charge's images. The edges are from a 2×2×2 mesh through Γ. Electrons that spread over more than a quarter of the atoms are the band's, and give no value. Atoms' charges and spins, lengths and harmonic wavenumbers are r²SCAN's, the last with all but the defect's own atoms held. A free energy adds the ideal gases, those atoms' modes and an O₂'s spin states, less the chosen O's three modes for each O of the film that those atoms include or replace, and no other change in the film's vibrations or edges. To see whether the glass itself had relaxed, each of r²SCAN's forms was undone and relaxed, which can miss a gain. A form one hop away wasn't, and may include one. It's the end of a hop that was recorded, and others may end lower. In, Ga and Zn count as bonded to O, F or N within 2.65, 2.35 and 2.5 Å, and to Cl within 0.35 more. Two anions are bonded within 2.1 Å, or 2.3 with Cl. A metal's count of O leaves out an added O₂. Its bond to O is broken or made if it passes that length by 0.15 Å on both sides. Coordinates are in Å from the middle of the defect's anions, or from the O that has most of a lone hole, as are a form's distances to the chosen site and to other forms. The film's change leaves out any atom that is added or taken out, with its bonds.", "film's_making": "The film is modelled by 6 cubic, periodic and stoichiometric cells of 168 atoms, with no surface and no hydrogen of their own. A learned potential cooled each from a melt, at 10 K/ps from 1,900 to 700 K, at no pressure. 2 more of this film's cells were dropped for beginning to crystallise. r²SCAN relaxed the cells to zero pressure, though a cube keeps a shear stress of about 1 GPa, and aged them: it put a vacancy (neutral, and +2) or a proton at each O, or a hydride beside each metal atom, relaxed, undid that and relaxed again, and kept any form that was over 0.04 eV lower with no O–O or metal–metal bond. A wider search can still find lower ones. A sputtered or ALD film isn't made so, and its structure may differ.", "known_errors": "At 30 sites of ten such defects in three compositions, r²SCAN's search was repeated with up to twice the starts and other random shakes. Of their 55 forms, 51 kept their energy within 0.05 eV. The other four differed by 0.3 to 0.5 eV (20 to 35% of r²SCAN's mean gap), two each way, so a search can miss a lower form. In cells four times as large, relaxed again in r²SCAN at the lower cutoff and with no new search, 55 formation energies moved by 0.13 eV, and 39 levels by 0.12 (root mean squares; both about 9% of that gap). Those of charged added O, of two holes and of two trapped electrons moved by up to 0.5. At the same structures, 16 r²SCAN levels differed in VASP by 0.04 eV, and 47 formation energies by 0.08 (root mean squares; 3 and 6% of that gap).", "lab_check": "No energy or level of this defect in an amorphous film was compared with a measurement, so those and their trends with composition are unchecked. In crystals, the enthalpies of making ZnF₂ and GaF₃ from their metals' oxides and F₂, with O₂ given off, were compared with measured ones, at 298 K and with r²SCAN's harmonic modes. HSE06's were 2.5% off (0.05 eV for each F; a root mean square), within our bar of 0.2 eV, r²SCAN's and DD-PBE0's 3%, and HISS's 6%. HSE06's gap of amorphous InGaZnO₄ is 21% under measured ones, and DD-PBE0's and HISS's are 8 to 9% over.", "cell": {"atoms": "In40 Ga8 Zn24 O96", "side_Å": 12.97, "film's_density_g/cm³": 6.31}, "site": "cell 2, site 94, an O that was chosen at random, apart from its cell's others", "cell's_gap_eV": {"r²SCAN": 1.18, "HSE06": 2.23, "DD-PBE0": 2.97, "HISS": 3.12, "HSE06, relaxed": 2.28}, "calculated_static_permittivity_in_the_correction": 14.3, "charges": [{"charge": "−1", "starting_structures": "54", "it_is": "a fluoride ion", "its_anions": [{"atom": "F", "its_metals_(and_how_many_O_each_has)": "In at 2.23 Å (5 O), In at 2.23 Å (4 O), Zn at 2.38 Å (4 O)", "Bader_charge_e": -0.82}], "from_the_chosen_site_Å": 6.45, "film's_change": {"furthest_move": "O by 0.62 Å", "move_over_0.5_Å": "1 O"}, "atoms_within_3.5_Å_xyz": "F 0.00 0.00 0.00; In -1.59 1.51 0.39; In 1.53 -1.56 0.45; Zn -1.56 -1.78 0.13; Zn 1.75 1.66 0.90; O 1.80 0.03 1.85; O 0.05 -2.56 -0.59; Zn -0.02 -0.42 2.72; O -1.20 1.87 -1.63; O 0.14 2.76 0.53; O -2.81 -0.22 0.26; O -1.22 -1.80 2.07; O -1.46 0.93 2.48; O 2.30 2.12 -0.98; O 2.99 -1.10 -0.97; Ga 0.53 -2.47 -2.34; O 0.52 -0.91 -3.28", "its_own_atoms'_wavenumbers_cm⁻¹": [380, 248, 178], "formation_energy_eV": {"r²SCAN": -2.86, "HSE06": -2.74, "DD-PBE0": -3.08, "HISS": -3.34, "HSE06, relaxed": -2.76}, "of_which_the_images'_correction_in_r²SCAN_eV": 0.08, "to_add_for_a_free_energy_eV": {"against": "1 bar of F₂", "100 °C": 0.32, "250 °C": 0.44}}], "note_on_the_runs": "A run of rough relaxations has up to four, with the time of all and the steps of the longest.", "run_times": ["rough r²SCAN relaxations of a search, in our DFT code, 16 runs (168 to 169 atoms): 67 to 1,050 s each on 4 vCPUs (AMD EPYC, Intel Xeon).", "relaxations with a learned potential, and not DFT (169 atoms): 7 s on one shared H100.", "r²SCAN relaxation and single point, in our DFT code, 2 runs (168 to 169 atoms): 330 to 363 s each on 8 vCPUs (AMD EPYC 9755, Intel Xeon).", "single points in HSE06, DD-PBE0, HISS, with the search for lower states, in our DFT code (169 atoms): 42 s on one H100.", "HSE06 relaxation and single point, in our DFT code (169 atoms): 23 s on one H100.", "r²SCAN force constants by finite differences, in our DFT code, 2 runs (168 to 169 atoms): 277 to 368 s each on 8 vCPUs (AMD EPYC 9755, Intel Xeon).", "the molecule F₂ in each method, with its modes, in our DFT code (2 atoms): 210 s on 8 vCPUs (AMD EPYC 9755).", "rough r²SCAN relaxations of a search, in our DFT code (168 atoms): 31 s on 8 vCPUs (AMD EPYC).", "single points in HSE06, DD-PBE0, HISS, with the search for lower states, in our DFT code (168 atoms): 52 s on one H200.", "HSE06 relaxation and single point, in our DFT code (168 atoms): 25 s on one H200.", "single points in r²SCAN, HSE06, DD-PBE0, HISS, with the search for lower states, in our DFT code (168 atoms): 128 s on one H200.", "single points in HSE06, with the search for lower states, in our DFT code (168 atoms): 43 s on one H200."]}